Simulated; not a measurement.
{"formula": "AgCuZnSnTe4", "space_group": "I-4", "property": "point defect", "of": {"defect": "Cu vacancy"}, "method": {"name": "HSE06 supercell at one k-point, with the atoms held where r²SCAN+rVV10 left them after a search in PBEsol, and corrected for its size", "program": "VASP 6.6.1, with our DFT code for the band gap and the permittivities, and pydefect 0.10.1 for the correction", "known_error": "This sort of defect wasn't checked systematically, but donors' levels deeper than 0.1 eV were 0.3 eV from measured ones on average, and anion vacancies' 0.5 eV; those tests had no host whose gap r²SCAN closes."}, "notes": ["Charges from +1 to −1 were calculated, in a supercell of 48 atoms whose images lie 11.6 Å apart. There, at one mean-value k-point, away from Γ, VASP relaxed six defect structures with PBEsol, and then, with r²SCAN+rVV10, the best at each charge that the defect held. A relaxation stops, often at its first step in the second functional, once it is predicted to gain under 4 meV more in the first or 8 meV in the second, and that gain is counted. One that runs out of steps may have up to 50 meV left. The size correction (after Kumagai and Oba) uses a static permittivity of 10.8 to 11.4 by axis, from our DFT code's perturbation theory with r²SCAN. That functional gives this crystal next to no gap, so the permittivity is a rough one, from a coarse k-mesh that avoids the points of high symmetry, and with the response to a field in HSE06.", "A shallow level's depth isn't the hybrid's own, since the model takes its mass and permittivity from the study in r²SCAN.", "The remaining notes are on the crystal's structure and ground state.", "r²SCAN+rVV10 puts Cu's and Ag's filled d levels too high, so such a compound's gap is typically 0.6 to 1.1 eV too narrow, and can close."], "caution": "Some of these results are doubtful; see the notes after them.", "structure": {"cell": {"a": 6.198, "c": 12.423}, "sites": [["Ag", "2a", 0, 0, 0], ["Cu", "2b", 0, 0, 0.5], ["Zn", "2c", 0, 0.5, 0.25], ["Sn", "2d", 0, 0.5, 0.75], ["Te", "8g", 0.2263, 0.2468, 0.3807]], "relaxed_in": "r²SCAN+rVV10", "starting_structure": "a calculated one from the Open Quantum Materials Database"}, "values": {"host_band_gap_eV": 0.44, "stable_charges": [0, -1], "transition_levels": [{"charges": "0/-1", "above_valence_band_eV": 0.06, "below_conduction_band_eV": 0.38, "kind": "shallow acceptor"}]}, "ground_state": {"method": "r²SCAN+rVV10", "program": "our DFT code", "energy_above_hull_meV_per_atom": 26, "magnetic_order": "none"}, "notes_on_the_results": {"notes": ["VASP then ran HSE06 on two of the defect's structures and on the perfect cell, with the atoms held. Those are the states that were stable in r²SCAN or might become so, and the hybrid hasn't tested any other charge. The valence-band top is the perfect cell's highest level, moved by r²SCAN's step from its k-point to the true top, and the gap of 0.4 eV is HSE06's by our DFT code. Spin–orbit coupling is left out, and may narrow that gap by up to a few tenths of an eV.", "As the Fermi level rises through the gap, the defect's charge goes from 0 to −1. (0/−1) is shallow: no deeper state of its hole was found, and a hydrogen-like model with a calculated band mass of 0.54 free-electron masses binds it by roughly 0.059 eV. No positive state was found to be stable in the gap.", "Counting from the valence-band top, the study from r²SCAN+rVV10's energies, in the same gap, has (0/−1) shallow, about 0.059 eV from the valence-band top by a hydrogen-like model.", "At a charge of −1, its 4 nearest Te (at first 2.55 Å away) move about 0.15 Å inwards.", "In HSE06 some of the charge is in a band at a charge of 0, so that state is left out.", "These further numbers aren't settled. A state at a charge of 0 isn't counted, since some of the charge is in a band. If it is counted, then by HSE06's own states, at 0 and −1, (0/−1) lies 0.11 eV inside the valence band. The energy of so spread a hole depends on the cell. At its one k-point, the perfect crystal's highest filled level lies 0.35 eV below the valence-band top, and the hole gains up to 0.09 eV by exchange with itself.", "With so narrow a gap in r²SCAN the bands are far from parabolic, so the band mass is rough, and so is a shallow level's depth.", "In r²SCAN+rVV10 the crystal's bands meet or nearly do, so its step to the valence-band top is rough."]}, "run_times": {"this_property": ["Our DFT code, r²SCAN single point, 2 runs (8 atoms): 9 s (36 k-points) and 49 s (432 k-points) on 4 vCPUs (Intel Xeon).", "Our DFT code, r²SCAN single point with band energies, 3 runs (8 atoms): from 30 s (75 k-points, bands at 4 k-points) to 54 s (200 k-points, bands at 143 k-points) on 4 vCPUs, summing to 1.9 min.", "Our DFT code, r²SCAN single point with band energies (8 atoms, 200 k-points, bands at 476 k-points): 4 s on one H100 GPU.", "Our DFT code, HSE06 single point with band energies, 2 runs (8 atoms, 75 k-points): 65 s (bands at 3 k-points) and 1.9 min (bands at 2 k-points) on 16 vCPUs (AMD EPYC).", "Our DFT code, HSE06 single point (8 atoms, 75 k-points): 60 s on 16 vCPUs (Intel Xeon 6975P-C).", "Our DFT code, r²SCAN DFPT permittivity and Born charges with their ground state, stopped by an error (8 atoms, 32 k-points): 14 s on 16 vCPUs (AMD EPYC).", "Our DFT code, HSE06 DFPT permittivity and Born charges with their ground state (8 atoms, 32 k-points): 26 min on 16 vCPUs (Intel Xeon 6975P-C).", "Our DFT code, r²SCAN DFPT Γ-point phonons with their ground state (8 atoms, 32 k-points): 63 min on 4 vCPUs (Intel Xeon 6975P-C).", "pydefect, finite-size charge corrections, 6 runs: 2 to 3 s each on 4 vCPUs, summing to 15 s.", "Its runs, timed or not, include those on the perfect crystal, and the semilocal search for the defect's structures."]}}